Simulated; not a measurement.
{"formula": "W", "space_group": "Im-3m", "property": "sound speeds, the Debye temperature, and rough estimates of the thermal conductivity", "method": {"name": "Christoffel's equation for sound, starting from the crystal as relaxed in vdW-DF-cx", "program": "VASP 6.6.1", "run_in": "vdW-DF-cx", "by_quantity": ["Debye temperature, longitudinal speed of sound, transverse speed of sound: vdW-DF-cx, from the elastic constants"], "in_general": "The elastic constants, from strained cells in the ground state's own method, give the speeds and the Debye temperature. Cahill's model gives the conductivity of a glass, and Slack's formula a rough one for the crystal, with no scattering calculated and the anharmonicity guessed from Poisson's ratio. In our test on 51 measured crystals, with r²SCAN's elastic constants, Slack's was typically off by a factor of 2.6, either way. The ground state's own program gives the stresses. Our own scripts fit the elastic constants to them, and apply the published formulas."}, "values": {"longitudinal_sound_speed_of_a_polycrystal_in_km/s": 5.25, "shear_sound_speed_of_a_polycrystal_in_km/s": 2.85, "Debye_mean_of_the_sound_speeds_in_km/s": 3.17, "highest_sound_speed_in_any_direction_in_km/s": 5.32, "lowest_sound_speed_in_any_direction_in_km/s": 2.79, "acoustic_impedance_of_a_polycrystal_in_MRayl": 102.0, "Debye_temperature_from_the_elastic_constants_in_K": 377, "least_lattice_thermal_conductivity_at_300_K_by_Cahill's_model_in_W/(m_K)": 0.87, "lattice_thermal_conductivity_at_300_K_by_Slack's_formula_in_W/(m_K)": null}, "structure": {"cell": {"a": 3.156}, "sites": [["W", "2a", 0, 0, 0]], "relaxed_in": "vdW-DF-cx", "starting_structure": "a measured one from the Crystallography Open Database"}, "notes_on_the_results": {"notes": ["Sound, from the elastic constants by VASP's vdW-DF-cx: in a polycrystal 5.25 km/s lengthwise and 2.85 in shear, from a bulk modulus of 326 GPa, a shear modulus of 157 GPa and a density of 19.42 g/cm³. Its acoustic impedance is 102.0 MRayl.", "The three waves' speeds in km/s are 5.32, 2.79 and 2.79 along a. Over all directions they range from 2.79 to 5.32.", "Debye temperature: 377 K, from a mean speed of 3.17 km/s, which is over the single crystal's directions and weights the slowest waves most.", "Cahill's model gives 0.87 W/(m K) at 300 K for the conductivity that its lattice would have as a glass, which is roughly the least that it could have.", "In vdW-DF-cx it is a metal, whose electrons carry and scatter heat, so Slack's estimate is left out."]}, "run_times": {"this_calculation": ["The learned potential PET-OMat, finite-difference Hessian to precondition DFT's relaxation, 2 runs (1 atom): 1 s each on 4 vCPUs (AMD EPYC).", "VASP, vdW-DF-cx relaxation in a fixed cell for the elastic constants, 2 runs (1 atom, 30×30×30 k-mesh, 1 step): 65 to 84 s each on 16 vCPUs.", "Together these used 40 vCPU-minutes."]}}